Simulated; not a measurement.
{"title": "A matched pair for the selective deposition of HfO₂: Hf(NMe₂)₄, with SiMe₃(NMe₂) as the inhibitor, on W(110) and on SiOCH", "precursor": "Hf(NMe₂)₄ [tetrakis(dimethylamido)hafnium]", "inhibitor": "SiMe₃(NMe₂) [(dimethylamino)trimethylsilane]", "co-reactant": "H₂O [water]", "series": ["Selective deposition: Hf(NMe₂)₄ [tetrakis(dimethylamido)hafnium], after each inhibitor, on two surfaces. The first is bare W(110), and the second is methylated amorphous SiO₂ (a model of SiOCH), with 2.8 Si–CH₃ and 1.4 OH per nm²", "Selective deposition: Hf(NMe₂)₄ [tetrakis(dimethylamido)hafnium], after SiMe₃(NMe₂) [(dimethylamino)trimethylsilane], on two surfaces. The first is bare W(110), and the second is each member in turn"], "method": "Plane-wave PAW DFT, on periodic slabs. Learned potentials quenched any glass and proposed the poses and paths, and r²SCAN+rVV10 refined the lowest, so it gives the structures, bond lengths and charges. The other functionals' energies are single points on those structures, with hybrids only where the slab has a gap. A lower pose or path may exist, and only a few sorts of first reaction were searched. On a layer those were up to three sorts at what is left of the surface, and one attack on the inhibitor.", "known_errors": "Such calculations failed our test of whether they predict a measured selectivity. A kinetic rule, which we fixed beforehand, turned their energies into a call of growth on one surface, on the other, or with no selectivity. It was right for 22 of 50 published cases (44%), where always saying “no selectivity” is right for 25. Of the 25 selective cases it got 6 and had 3 backwards, and it called 9 of the other 25 selective. Where all the functionals agreed it was right for 19 of 38. On 24 further cases it got 11, as does that same guess. This tests the slabs, the energies and that rule together, and says nothing of any one energy's accuracy. The simpler comparisons of rates that are given here weren't tested themselves, and neither they nor the methods' agreement should be read as a forecast of whether or where a film grows. Each surface is one small, ideal patch, which is taken to stay as it is. A rate is that of the most reactive site that was found, however scarce, so a face with few such sites can seem as reactive as one with many. Steps, grain boundaries, dirt, later reactions, the precursor's decomposition in the gas and the growth of nuclei are left out, so a ratio of first steps' rates isn't a film's selectivity. This method's transition states missed our check against measurements: r²SCAN+rVV10 put 18 of 19, mostly of small molecules on silicon and metals, lower against the gas than experiments do, and was off by 0.38 eV on average (76% of their mean size, or 3.7 decades in a rate at 250 °C), and rev-vdW-DF2 by 0.30 eV (59%). A second check judged r²SCAN+rVV10's mean errors by pass marks that we fixed beforehand. Its measurements are mostly of small molecules, and its desorptions mostly of weakly bound ones, near 200 K. The 55 free-energy barriers to desorption from metals were 22% off, mostly too high, which passes, but is no better than guessing one value for all (rev-vdW-DF2 was 30% off, mostly too low, and misses). Without Au and Ag r²SCAN+rVV10's error is 32%, which would miss. The 31 on bare oxides and graphite were 18% off, which passes (rev-vdW-DF2 was 29% off, and misses). The 20 prefactors of desorption were 1.5 decades off, mostly too high, which only just passes, but is no better than guessing one value for all. The 16 free-energy barriers to a first reaction on metals were 26% off, mostly too low, which misses (rev-vdW-DF2 was 26% off, mostly too low, and misses). The 14 free-energy barriers to a layer's decomposition on metals were 51% off, mostly too high, which misses, and is no better than guessing one value for all (rev-vdW-DF2 was 50% off, and misses). The worst was four times too high, in a perfect layer that left its fragments no free site, and 3 more layers gave no value. The 10 chances that a precursor reacts at a collision were 4.2 decades off, too high in 8, which misses, and is no better than guessing one value for all (rev-vdW-DF2 was 4.0 decades off, too high in 8, and misses). About half of those references are our estimates from the dose that saturates a face, whereas the calculation is for its best site. The 12 chances that H₂ or CH₄ reacts at a collision with a metal were 1.6 decades off, too high in 12, which passes (rev-vdW-DF2 was 1.0 decades off, too high in 10, and passes). The 43 full layers' densities were 27% off, which misses. On metals the outcome was right for 42 of 43 molecules that react on heating, and 18 of 27 that leave whole, which misses. Another 5 of its slowest cases hadn't ended. No rate was checked for a precursor of Mo, Ru or Hf, on a native oxide, or for any precursor on a layer. The SiOCH slab may not be in its lowest form. ", "definitions": "Energies are electronic ones, in eV, with no zero-point term. A binding energy, a top and a reaction energy count from the surface and the molecule apart, and are negative where they lie lower. A reaction's top is its highest saddle, or what stands in for one, and its products may lie higher still. Its barrier is that top above the whole molecule's bound state, as it's given. No barrier was searched between that state and the gas or a path's start, so the desorption barrier is taken as the binding's size. A reaction's values are those of the site where its path was followed, and its product may lie lower at another. A table of the fastest reaction's rates takes each method's own fastest at each temperature. But on a layer each reaction's way in from the gas was followed too, and gives the top where it's the harder step. A layer's loss counts from the intact layer, with any co-reactant apart. It's that of one of the better-held molecules, so a weaker one may go sooner, and the last ones later. A method that has no value for it is given r²SCAN+rVV10's in the fates. Those and the uptakes are a freshly dosed layer's, before any co-reactant. A star marks what is bound to the surface, and ·H a molecule or ligand that has taken up a hydrogen.", "rates": {"about": "Rates are by transition-state theory, from each named method's energies on r²SCAN+rVV10's structures, with a value for each temperature. The spread is the range of the methods' logarithms. rev-vdW-DF2 and optB88-vdW are close kin, so their agreement shows little. Gases are ideal, with their translation, rigid rotation, symmetry number and spin. Calculated vibrations are r²SCAN+rVV10's harmonic ones, of the whole molecule and of the surface's light atoms that it engages. A small imaginary one counts as real, and any under 50 cm⁻¹ is raised to that. Estimated vibrations come from a rule of ours, which turns a gas's rigid motions into soft vibrations and is fitted to calculated ones, so their prefactors are only typical ones. On 919 calculated states, most of them outside that fit, it misses the free energy's thermal part by 12% on average (about 13-fold in a rate at 280 °C), and by far more with bulky ligands, so it's shifted to match a like calculated state where there is one. For a bulky precursor that is bonded or reacting on an insulator's layer, that shift instead comes from fits of ours to how tightly its structure is held, made on about 4,000 calculated states. With each face left out in turn, they miss those states' thermal part by 5% on average (about threefold in a rate at 250 °C). They're less sure in the most crowded states, and at a top that is no saddle. On a conductor's layer the same fits are used, and are less sure, since they were made on insulators. They're corrected there by half of their mean miss on the clean face, for that precursor or else for others. Every site is taken to cover 0.2 nm², to match the calculated one, to ignore its neighbours and to trap each molecule that strikes it while it's empty. Desorption follows from that by detailed balance. “At once” marks a constant over kT/h, about 10¹³ s⁻¹, where this theory fails and no spread is given. A reaction's rate is how fast an unreacted site is converted for good, if that were its only reaction. A product can fall back until its by-product leaves, or until a further step uses it up, which is assumed to take a second. Only the time that a site spends unreacted is counted, so a rate can exceed that step's. A reaction with no barrier, whose product lies below the bound molecule, is taken straight from the gas, with no wait as that molecule, so its rate is an upper limit. A layer's group that leaves as a molecule counts as lost only once it's in the gas. An H atom that splits off an arriving molecule on a metal is assumed not to return. The rate includes the wait for a molecule, so it can't exceed the collisions, and methods that all reach that limit may still differ on the barrier. Tunnelling, other conformers and a weakly bound molecule's free gliding are left out, so the spread isn't the whole error. These are single steps on an ideal face, and not rates of growth.", "celsius": [150, 250, 350], "pressures_Pa": {"precursor": 10, "inhibitor": 100, "co-reactant": 100}}, "surfaces": {"W(110)": {"is": "bare W(110)", "work_function_eV": {"r²SCAN+rVV10": 4.99}}, "SiOCH": {"is": "methylated amorphous SiO₂ (a model of SiOCH), with 2.8 Si–CH₃ and 1.4 OH per nm²", "note": "This is one patch of 1.5 nm² of one glass, whose sites differ from each other and from other patches'. It has strained small rings, and hollows about 5 Å deep. Its methyls are all on top, where a real low-k film also has them inside, and often pores.", "slab's_band_edges_from_the_vacuum_eV": {"r²SCAN+rVV10": {"highest_filled": -7.73, "lowest_empty": -1.43}, "HSE06-D3(BJ)": {"highest_filled": -8.57, "lowest_empty": -1.24}}}}, "precursor_on_the_clean_surfaces": {"W(110)": {"cell": "1.13 nm², 64 atoms before the gas, 3×3 k-points and 510 eV", "whole_molecule": {"held_by": "3 bonds between its Hf and the face's W and 3 bonds between its N and the face's W", "shortest_distances_Å": {"its Hf to the face's W": 2.97, "its N to the face's W": 2.3}, "its_most_stretched_bond": "Hf–N, by 7%", "bader_charge_of_the_bound_molecule_e": -0.37, "binding_energy_eV": {"r²SCAN+rVV10": -4.02, "rev-vdW-DF2": -3.41, "optB88-vdW": -3.36, "spread": "0.66 eV (16%)"}, "vibrations": "calculated", "desorption": {"log10_prefactor_per_second_at_250_C": 23.8, "log10_rate_constant_per_second": {"r²SCAN+rVV10": [-23.7, -14.6, -8.5], "rev-vdW-DF2": [-16.6, -8.8, -3.6], "optB88-vdW": [-15.9, -8.3, -3.2], "spread": [7.8, 6.3, 5.3]}}}, "fastest_reaction_by_r²SCAN+rVV10_at_250_C": {"equation": "Hf(NMe₂)₄ → C₈H₂₃HfN₄* + H*, by C–H scission", "sort": "scission of one of its C–H bonds", "lengths_at_its_top_Å": {"C–H, parting": 1.48}, "bader_charge_of_the_gas's_atoms_at_its_end_e": -1.24, "vibrations": "calculated", "log10_prefactor_per_second_at_250_C": 13.2}, "other_reactions": [{"equation": "Hf(NMe₂)₄ → Hf(NMe₂)₃* + NMe₂*", "doubts": ["Some of these results are doubtful; see the notes after them."], "notes_on_the_results": {"doubts": ["At 250 °C its product mostly falls back.", "One of its bonds parts where no saddle was located, so its saddle is that of another stage."]}}]}, "SiOCH": {"cell": "1.45 nm², 109 atoms before the gas, 1×1 k-points and 540 eV", "whole_molecule": {"held_by": "1 bond between its Hf and the face's O and 1 bond between its N and the face's Si", "shortest_distances_Å": {"its Hf to the face's O": 2.18, "its N to the face's Si": 1.95}, "its_most_stretched_bond": "Hf–N, by 14%", "bader_charge_of_the_bound_molecule_e": 0.03, "binding_energy_eV": {"r²SCAN+rVV10": -1.24, "rev-vdW-DF2": -1.01, "optB88-vdW": -1.37, "HSE06-D3(BJ)": -1.23, "ωB97M-V": -1.37, "spread": "0.36 eV (29%)"}, "vibrations": "calculated", "desorption": {"log10_prefactor_per_second_at_250_C": 22.2, "log10_rate_constant_per_second": {"r²SCAN+rVV10": [9.4, 11.9, "at once"], "rev-vdW-DF2": [12.1, "at once", "at once"], "optB88-vdW": [7.8, 10.5, 12.4], "HSE06-D3(BJ)": [9.4, 11.9, "at once"], "ωB97M-V": [7.8, 10.6, 12.5], "spread": [4.3, null, null]}}}, "fastest_reaction_by_r²SCAN+rVV10_at_250_C": {"equation": "O–H* + Hf(NMe₂)₄ → O–Hf(NMe₂)₃* + HNMe₂", "doubts": ["Some of these results are doubtful; see the notes after them."], "sort": "exchange of its NMe₂ with the face's O–H", "reaction_energy_with_the_by_product_in_the_gas_eV": {"r²SCAN+rVV10": -1.59, "rev-vdW-DF2": -1.5, "optB88-vdW": -1.76, "HSE06-D3(BJ)": -1.75, "ωB97M-V": -1.67, "spread": "0.26 eV (16%)"}, "desorption_barrier_of_the_by_product_eV": {"r²SCAN+rVV10": 0.82, "rev-vdW-DF2": 0.71, "optB88-vdW": 0.85, "HSE06-D3(BJ)": 0.75, "ωB97M-V": 0.87, "spread": "0.16 eV (20%)"}, "vibrations": "calculated", "notes_on_the_results": {"doubts": ["No barrier was found on the path to its product, so its rate is an upper limit."]}}}}, "inhibitor_on_the_clean_surfaces": {"W(110)": {"cell": "1.13 nm², 64 atoms before the gas, 3×3 k-points and 510 eV", "whole_molecule": {"held_by": "1 bond between its N and the face's W", "shortest_distances_Å": {"its N to the face's W": 2.41}, "its_most_stretched_bond": "Si–N, by 6%", "bader_charge_of_the_bound_molecule_e": -0.08, "binding_energy_eV": {"r²SCAN+rVV10": -1.38, "rev-vdW-DF2": -1.11, "optB88-vdW": -1.14, "spread": "0.27 eV (20%)"}, "vibrations": "calculated", "desorption": {"log10_prefactor_per_second_at_250_C": 19.1, "log10_rate_constant_per_second": {"r²SCAN+rVV10": [3.1, 6.2, 8.3], "rev-vdW-DF2": [6.4, 8.8, 10.5], "optB88-vdW": [6.1, 8.6, 10.2], "spread": [3.3, 2.6, 2.2]}}}, "fastest_reaction_by_r²SCAN+rVV10_at_250_C": {"equation": "SiMe₃(NMe₂) → C₅H₁₄NSi* + H*, by C–H scission", "doubts": ["Some of these results are doubtful; see the notes after them."], "sort": "scission of one of its C–H bonds", "lengths_at_its_top_Å": {"C–H, parting": 1.39}, "bader_charge_of_the_gas's_atoms_at_its_end_e": -1.13, "vibrations": "calculated", "log10_prefactor_per_second_at_250_C": 12.1, "notes_on_the_results": {"doubts": ["Its reaction energy is that of a lower form of the product, to which no way was calculated."]}}, "other_reactions": [{"equation": "SiMe₃(NMe₂) → SiMe₃* + NMe₂*", "doubts": ["Some of these results are doubtful; see the notes after them."], "notes_on_the_results": {"doubts": ["No path was found.", "On its path the molecule comes near its periodic image, so the values include that contact."]}}]}, "SiOCH": {"cell": "1.45 nm², 109 atoms before the gas, 1×1 k-points and 540 eV", "whole_molecule": {"held_by": "1 hydrogen bond between its N and the face's H", "shortest_distances_Å": {"its N to the face's H": 1.68}, "bader_charge_of_the_bound_molecule_e": 0.08, "binding_energy_eV": {"r²SCAN+rVV10": -0.84, "rev-vdW-DF2": -0.79, "optB88-vdW": -0.98, "HSE06-D3(BJ)": -0.88, "ωB97M-V": -0.82, "spread": "0.19 eV (23%)"}, "vibrations": "calculated", "desorption": {"log10_prefactor_per_second_at_250_C": 18.2, "log10_rate_constant_per_second": {"r²SCAN+rVV10": [9.3, 11.0, 12.2], "rev-vdW-DF2": [9.9, 11.5, 12.6], "optB88-vdW": [7.6, 9.7, 11.0], "HSE06-D3(BJ)": [8.8, 10.6, 11.8], "ωB97M-V": [9.5, 11.2, 12.3], "spread": [2.3, 1.8, 1.6]}}}, "fastest_reaction_by_r²SCAN+rVV10_at_250_C": {"equation": "O–H* + SiMe₃(NMe₂) → O–SiMe₃* + HNMe₂", "sort": "exchange of its NMe₂ with the face's O–H", "lengths_at_its_top_Å": {"O–H, parting": 1.65, "H–N, forming": 1.05, "Si–O, forming": 2.31}, "reaction_energy_with_the_by_product_in_the_gas_eV": {"r²SCAN+rVV10": -1.0, "rev-vdW-DF2": -0.93, "optB88-vdW": -1.06, "HSE06-D3(BJ)": -1.07, "ωB97M-V": -1.02, "spread": "0.14 eV (14%)"}, "desorption_barrier_of_the_by_product_eV": {"r²SCAN+rVV10": 0.41, "rev-vdW-DF2": 0.4, "optB88-vdW": 0.57, "HSE06-D3(BJ)": 0.46, "ωB97M-V": 0.45, "spread": "0.17 eV (41%)"}, "vibrations": "calculated", "log10_prefactor_per_second_at_250_C": 11.9}}}, "inhibitor_layers": {"W(110)": {"form": "a layer of SiC₅H₁₄N from SiMe₃(NMe₂), held by C–W and N–W bonds (SiMe₃(NMe₂) → SiC₅H₁₄N* + ½ H₂)", "molecules_in_the_cell": 3, "molecules_per_nm2": 2.0, "height_Å": 5.4, "bonds_to_the_face": {"Si–W": {"for_each_molecule": 0.3, "mean_Å": 3.18}, "C–W": {"for_each_molecule": 2.3, "mean_Å": 2.36}, "N–W": {"for_each_molecule": 1.0, "mean_Å": 2.4}}, "share_of_the_face_hidden_from_above": 0.84, "widest_opening_from_above_Å": 1.4, "widest_opening_with_one_missing_Å": 7.0, "energy_of_adding_the_first_eV": {"r²SCAN+rVV10": -1.63, "rev-vdW-DF2": -1.39, "optB88-vdW": -1.34, "spread": "0.29 eV (18%)"}, "loss_by_heat": {"equation": "C₅H₁₄NSi* → CH₂* + C₄H₁₂NSi*", "doubts": ["Only the scission of one of each molecule's Si–C bonds was searched. Its other bonds may part far sooner.", "Some of these results are doubtful; see the notes after them."], "vibrations": "calculated and estimated", "log10_rate_of_crossing_its_top_per_molecule_per_second": {"r²SCAN+rVV10": [10.7, 11.0, 11.3], "rev-vdW-DF2": [10.5, 10.9, 11.1], "optB88-vdW": [9.7, 10.2, 10.6], "spread": [1.0, 0.8, 0.7]}, "notes_on_the_results": {"doubts": ["By r²SCAN+rVV10 at 250 °C its product mostly falls back, so its rate of crossing is an upper limit on its decomposing by this path.", "In C₅H₁₄NSi* → CH₂* + C₄H₁₂NSi* nothing was followed to the gas. Its products lie where the path ended, which may be far above their lowest places. So the molecule may decompose nearly as fast as it crosses that top."]}}, "loss_by_H₂O": {"equation": "C₅H₁₄NSi* + H₂O → SiMe₃(NMe₂) + OH*", "doubts": ["Some of these results are doubtful; see the notes after them."], "reaction_energy_with_the_by_product_in_the_gas_eV": {"r²SCAN+rVV10": 0.43, "rev-vdW-DF2": 0.32, "optB88-vdW": 0.3, "spread": "0.13 eV (30%)"}, "the_same_with_the_product_settled_to_a_lower_form_which_the_rates_do_not_use_eV": {"r²SCAN+rVV10": 0.1, "rev-vdW-DF2": 0.02, "optB88-vdW": 0.02, "spread": "0.08 eV (80%)"}, "vibrations": "calculated", "log10_rate_per_molecule_per_second": {"r²SCAN+rVV10": [-1.4, -0.8, -0.4], "rev-vdW-DF2": [-1.6, -1.0, -0.5], "optB88-vdW": [-0.6, -0.1, 0.2], "spread": [1.0, 0.9, 0.7]}, "notes_on_the_results": {"doubts": ["The layer is crowded, in that its weakest molecule gains 0.3 eV less than a lone one in r²SCAN+rVV10. Any one molecule's loss can relieve that, so a fast loss may only thin the layer."]}}}, "SiOCH": {"form": "a layer of SiC₃H₉ from SiMe₃(NMe₂), held by Si–O bonds, in place of some of the face's H (SiMe₃(NMe₂) + H* → SiC₃H₉* + C₂H₇N)", "doubts": ["Some of these results are doubtful; see the notes after them."], "molecules_in_the_cell": 1, "molecules_per_nm2": 0.7, "height_Å": 3.1, "bonds_to_the_face": {"Si–O": {"for_each_molecule": 1.0, "mean_Å": 1.65}}, "share_of_the_face_hidden_from_above": 0.2, "widest_opening_from_above_Å": 10.4, "face's_protons_left_in_the_cell": {"O–H": 1}, "energy_of_adding_the_first_eV": {"r²SCAN+rVV10": -1.0, "rev-vdW-DF2": -0.94, "optB88-vdW": -1.09, "HSE06-D3(BJ)": -1.1, "ωB97M-V": -1.03, "spread": "0.16 eV (16%)"}, "loss_by_H₂O": {"equation": "C₃H₉Si* + H₂O → C₃H₁₀OSi + H*", "reaction_energy_with_the_by_product_in_the_gas_eV": {"r²SCAN+rVV10": 0.47, "rev-vdW-DF2": 0.47, "optB88-vdW": 0.61, "HSE06-D3(BJ)": 0.63, "ωB97M-V": 0.54, "spread": "0.16 eV (34%)"}, "vibrations": "calculated", "log10_rate_per_molecule_per_second": {"r²SCAN+rVV10": [-12.8, -10.2, -8.4], "rev-vdW-DF2": [-12.5, -9.9, -8.2], "optB88-vdW": [-12.2, -9.7, -8.0], "HSE06-D3(BJ)": [-14.2, -11.3, -9.4], "ωB97M-V": [-13.4, -10.7, -8.9], "spread": [2.0, 1.6, 1.4]}}, "notes_on_the_results": {"doubts": ["The layer that we call full hides 20% of the face, not counting the face's own groups, and has an opening 10.4 Å wide. One more molecule can be added, and only our criterion on its energy stops the layer there."]}}}, "precursor_on_a_full_layer": {"SiOCH": {"cell": "1.45 nm², with 121 atoms in the slab and its layer, 1×1 k-points and a cutoff of 540 eV", "whole_molecule": {"held_by": "no bond or hydrogen bond, going by distances", "shortest_distances_Å": {"its H to the face's H": 2.27}, "height_of_its_Hf_above_the_undisturbed_layer's_highest_heavy_atom_Å": 0.1, "bader_charge_of_the_bound_molecule_e": 0.02, "binding_energy_eV": {"r²SCAN+rVV10": -0.86, "rev-vdW-DF2": -0.77, "optB88-vdW": -1.16, "HSE06-D3(BJ)": -0.96, "ωB97M-V": -0.96, "spread": "0.39 eV (45%)"}, "vibrations": "estimated", "desorption": {"log10_prefactor_per_second_at_250_C": 19.1, "log10_rate_constant_per_second": {"r²SCAN+rVV10": [10.2, 11.9, 13.0], "rev-vdW-DF2": [11.3, 12.8, "at once"], "optB88-vdW": [6.6, 9.0, 10.6], "HSE06-D3(BJ)": [9.0, 11.0, 12.2], "ωB97M-V": [9.0, 11.0, 12.2], "spread": [4.7, 3.8, null]}}}, "other_reactions": [{"equation": "O–[C₃H₉Si]* + Hf(NMe₂)₄ → O–Hf(NMe₂)₃* + [C₃H₉Si]NMe₂, where the inhibitor's group is in square brackets", "doubts": ["Some of these results are doubtful; see the notes after them."], "r²SCAN+rVV10": {"reaction_energy_with_the_by_product_in_the_gas_eV": -0.58}, "notes_on_the_results": {"doubts": ["Its saddle wasn't followed down to the reactants and the products."]}}]}}, "precursor_on_a_layer_with_one_molecule_missing": {"W(110)": {"note": "These take the layer as given, though r²SCAN+rVV10 doesn't show it to stay at 150 or 250 or 350 °C.", "cell": "1.48 nm², with 126 atoms in the slab and its layer, 2×2 k-points and a cutoff of 510 eV", "not_searched": ["No further reaction was searched, since in the learned potential the precursor reacts freely with the face itself."], "whole_molecule": {"held_by": "bonding of its Hf to the face's W and bonding of its N to the face's W", "shortest_distances_Å": {"its Hf to the face's W": 2.97}, "height_of_its_Hf_above_the_undisturbed_layer's_highest_heavy_atom_Å": -2.2, "bader_charge_of_the_bound_molecule_e": -0.47, "binding_energy_eV": {"r²SCAN+rVV10": -2.35, "rev-vdW-DF2": -1.78, "optB88-vdW": -1.86, "spread": "0.57 eV (24%)"}, "vibrations": "estimated", "desorption": {"log10_prefactor_per_second_at_250_C": 25.2, "log10_rate_constant_per_second": {"r²SCAN+rVV10": [-2.1, 3.1, 6.6], "rev-vdW-DF2": [4.7, 8.7, 11.3], "optB88-vdW": [3.8, 7.9, 10.7], "spread": [6.8, 5.6, 4.7]}}}, "fastest_reaction_by_r²SCAN+rVV10_at_250_C": {"equation": "Hf(NMe₂)₄ → C₈H₂₃HfN₄* + H*, by C–H scission", "doubts": ["Some of these results are doubtful; see the notes after them."], "sort": "scission of one of its C–H bonds", "lengths_at_its_top_Å": {"C–H, parting": 1.37}, "vibrations": "estimated", "log10_prefactor_per_second_at_250_C": 13.7, "notes_on_the_results": {"doubts": ["Its saddle wasn't followed down to the reactants and the products."]}}}, "SiOCH": "The cell holds one molecule, so this is the clean surface."}, "comparison": {"about": "These are calculated steps on ideal slabs, and no forecast of whether or where a film grows, even where the methods agree. A rule that we built on such steps called 22 of 50 published cases of selective deposition rightly (44%), where always saying “no selectivity” gets 25. What follows comes from the same states as the rates above. The precursor's uptake is how often an empty site gains it for at least a second. Where the bound molecule stays that long, every collision is assumed to count, less any that a calculated saddle before that state turns back. Otherwise it's the collisions times the chance of its likeliest reaction that leaves its central atom there. It has a range where a product can fall back or carry that atom off, or where the whole molecule, if it ignored its neighbours, would fill most sites but leaves within a second, as the further step that uses that state up takes a second or no time. Where r²SCAN+rVV10 has a by-product leave within that second, its calculated exit is the further step, and gives no range. By our own criterion the inhibitor stays where a lone molecule takes the layer's form within 100 s at 100 Pa, and then can't return to the gas within a second. A form that loses an H to a metal, or an acidic one to a bare metallic nitride's N or a metal's adsorbed O (whose hop to the metal is assumed), stays instead unless it's over 0.2 eV uphill in free energy, with that H adsorbed or gone as H₂ at 0.1 Pa, and always where we lack the H's energy. The layer is then taken to be complete, unless heat removes one of its molecules, or takes one over the top of a scission on a metal (other than a β hydrogen's), within a second, which may only thin it, and the precursor then has no rate. Nor has it where a form that wouldn't last crosses such a top, or loses one of two fragments other than H, sooner than it returns to the gas. Otherwise, where no form stays the surface is taken to be clean, though a few molecules may still break there, and where only another form does, whose layer wasn't calculated, the precursor has no rate. A layer is full by our own cut-off on what a further molecule gains, and a missing molecule's site is as it was before the inhibitor came. Further bonds, cross-links and reactions of a molecule's leftover ligands are left out, and only a few sorts of loss were searched. A form that has given off a by-product is assumed not to return, though on a hydroxylated oxide it might, by taking a neighbouring OH's proton.", "the_inhibitor's_fate": {"W(110)": {"note": "These leave out a possible way of decomposing, which wasn't searched.", "r²SCAN+rVV10": ["thins or decomposes", "thins or decomposes", "thins or decomposes"], "rev-vdW-DF2": ["thins or decomposes", "thins or decomposes", "thins or decomposes"], "optB88-vdW": ["thins or decomposes", "thins or decomposes", "thins or decomposes"]}, "SiOCH": {"note": "These leave out its decomposition, which has no calculated rate.", "r²SCAN+rVV10": ["stays", "stays", "stays"], "rev-vdW-DF2": ["stays", "stays", "stays"], "optB88-vdW": ["stays", "stays", "stays"], "HSE06-D3(BJ)": ["stays", "stays", "stays"], "ωB97M-V": ["stays", "stays", "stays"]}}, "log10_of_the_precursor's_uptake_on_W(110)_over_that_on_SiOCH": {"without the inhibitor": {"r²SCAN+rVV10": [0.0, 0.0, 0.0], "rev-vdW-DF2": [0.0, 0.0, 0.0], "optB88-vdW": [0.0, 0.0, 0.0], "spread": [0.0, 0.0, 0.0]}}, "at_250_C": {"the inhibitor": "By r²SCAN+rVV10, on W(110) the inhibitor thins or decomposes, and on SiOCH it stays. On W(110) heat breaks up a better-held molecule of the layer in very roughly 10^-11 s (C₅H₁₄NSi* → CH₂* + C₄H₁₂NSi*, -0.3 eV), though its fragments may rejoin. What that leaves can differ from the calculated gap. On W(110) H₂O removes a better-held molecule of the layer in about 10^1 s (C₅H₁₄NSi* + H₂O → SiMe₃(NMe₂) + OH*, +0.4 eV), which may only thin it, as it's crowded. What that leaves can differ from the calculated gap. On SiOCH one more molecule would still lower the free energy, by about 0.4 eV, so a real layer may be denser, and may block better. On SiOCH the layer that we call full hides only 20% of the face, not counting any groups of the face's own. On SiOCH no rate is given for the layer's loss by heat.", "without the inhibitor": "By r²SCAN+rVV10, on W(110) the precursor binds by 4.0 eV and stays, and is assumed to be taken up at every collision, which is an upper limit, as any barrier on its way in is left out. On SiOCH the precursor is taken up by reacting (O–H* + Hf(NMe₂)₄ → O–Hf(NMe₂)₃* + HNMe₂), at about 10^4 s⁻¹. On SiOCH DFT didn't search for a barrier on the way to that path's start, so the rate may be too high. Its calculated uptake is within tenfold on the two by all 3 methods. It's over 1 s⁻¹ on both by all 3 methods."}}, "run_times": {"about": "Measured hours of all the calculations that this pair draws on, most of which other records share. A card is a GPU.", "programs": ["dft", "dft", "PET-MAD-S 1.6.0", "simple-dftd3 1.7"], "r²SCAN+rVV10": {"core_hours": 1476.23}, "rev-vdW-DF2": {"core_hours": 109.59}, "optB88-vdW": {"core_hours": 111.58}, "HSE06-D3(BJ)": {"core_hours": 0.34, "card_hours": 0.14}, "ωB97M-V": {"core_hours": 1.15, "card_hours": 0.28}, "searches, and other runs": {"core_hours": 433.58, "card_hours": 0.18}}}